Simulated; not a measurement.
{"formula": "CaN2Cl2", "space_group": "C2/m", "property": "spin–orbit splittings at the band edges", "method": {"name": "r²SCAN with spin–orbit coupling", "program": "dft", "known_error": "In our tests on 11 semiconductors with no atom heavier than tellurium, r²SCAN's split-off energies were typically 5% under the measured ones (in Carrier and Wei, arXiv:cond-mat/0403409), while its gaps are usually too narrow, and its spin splittings have had only one test against measurement (Sakano et al., arXiv:1205.3005)."}, "notes": ["The bands, and so the gap, were made self-consistent with spin–orbit coupling, with no atom moved.", "The crystal has an inversion, which with time reversal keeps every level twofold, so no band's spins are split.", "Coordinates of k are in the reciprocal axes of the conventional cell.", "The remaining notes are on the crystal's structure and ground state.", "The gap in r²SCAN+rVV10 is typically 20 to 30% too narrow, by our tests."], "values": {"r²SCAN_gap_without_the_coupling_eV": 6.1, "r²SCAN_gap_with_the_coupling_eV": 6.09, "valence_top_at": "near k = (0.33, 0, −0.25)", "conduction_bottom_at": "zone-boundary point k = (0.5, 0.5, 0)", "valence_spin_splitting_meV": 0, "valence_spin_splitting_coefficient_α_eV_Å": 0, "conduction_spin_splitting_meV": 0, "conduction_spin_splitting_coefficient_α_eV_Å": 0}, "structure": {"cell": {"a": 7.052, "b": 4.072, "c": 8.972, "beta": 99.62}, "sites": [["Ca", "2a", 0, 0, 0], ["N", "4i", 0.0537, 0, 0.4626], ["Cl", "4i", 0.3669, 0, 0.1586]], "relaxed_in": "r²SCAN+rVV10", "starting_structure": "a calculated one from the Alexandria database"}, "ground_state": {"method": "r²SCAN+rVV10", "program": "dft", "energy_above_hull_meV_per_atom": 24, "magnetic_order": "none"}, "notes_on_the_results": {"notes": ["Without the coupling, neither edge is a threefold level that lies clear of the other bands, so no split-off energy is given."]}, "run_times": {"this_property": ["r²SCAN single point, 2 runs (5 atoms): 6 s (100 k-points) and 9 s (288 k-points) on 4 vCPUs (Intel Xeon).", "r²SCAN single point with band energies, 3 runs (5 atoms, 100 k-points): from 6 s (bands at 15 k-points) to 13 s (bands at 133 k-points) on 4 vCPUs (Intel Xeon), summing to 27 s.", "r²SCAN+SOC single point with band energies (5 atoms, 100 k-points, with a search for the band edges over many further k-points): 11 s on 16 vCPUs (Intel Xeon).", "Together these used 5.7 vCPU-minutes."]}}